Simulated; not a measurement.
{"formula": "Lu2MoO6", "space_group": "C2/c", "property": "electronic permittivity and Born charges", "method": {"name": "HSE06 perturbation theory, with the ions held, on the structure from r²SCAN", "program": "dft", "known_error": "In our tests of HSE06 on 19 crystals without moments, the electronic permittivity was typically 2% from the measured one, and at worst 35% too low."}, "notes": ["The indices and the reflectance, at normal incidence, hold well below the gap and above the vibrations, and the polarisability is by Clausius and Mossotti's relation. A single permittivity is a mean over directions, and the single index and the reflectance follow from the mean electronic permittivity. The principal indices are listed lowest first, and the birefringence is their spread.", "Tensors have x along a and y in the plane of a and b, and a Born tensor is that of the atom at its site's listed position, with a row for each direction of the field. An element's sites are numbered in the structure's order.", "The structure's stability wasn't tested in HSE06.", "The remaining notes are on the crystal's structure and ground state.", "The gap in r²SCAN is typically 20 to 30% too narrow, by our tests."], "caution": "The crystal's structure or ground state is in some doubt; see the notes after the results.", "structure": {"cell": {"a": 16.21, "b": 10.865, "c": 5.258, "beta": 108.73}, "sites": [["Lu", "4e", 0, 0.1055, 0.25], ["Lu", "4e", 0, 0.638, 0.25], ["Lu", "8f", 0.1663, 0.1164, 0.8761], ["Mo", "8f", 0.1553, 0.3616, 0.4375], ["O", "8f", 0.0706, 0.2338, 0.58], ["O", "8f", 0.0795, 0.4705, 0.487], ["O", "8f", 0.0913, 0.0207, 0.0793], ["O", "8f", 0.1065, 0.2809, 0.1261], ["O", "8f", 0.2281, 0.2961, 0.7456], ["O", "8f", 0.2384, 0.4493, 0.3623]], "relaxed_in": "r²SCAN", "starting_structure": "a calculated one from the Materials Project"}, "values": {"electronic_permittivity": 4.24, "refractive_index": 2.06, "principal_refractive_indices": [2.016, 2.072, 2.092], "birefringence": 0.076, "reflectance_below_the_gap": 0.12, "electronic_polarisability_Å3_per_formula_unit": 13.6, "electronic_permittivity_tensor": [[4.37, 0, 0.01], [0, 4.06, 0], [0.01, 0, 4.29]], "born_charges_e": [{"site": "Lu1", "mean": 3.9, "tensor": [[4.11, 0, 0.26], [0, 3.91, 0], [0.48, 0, 3.67]]}, {"site": "Lu2", "mean": 4.21, "tensor": [[4.76, 0, -0.09], [0, 3.48, 0], [0.18, 0, 4.39]]}, {"site": "Lu3", "mean": 4.13, "tensor": [[3.91, -0.15, 0.18], [0.22, 4.18, -0.56], [-0.42, 0.14, 4.3]]}, {"site": "Mo", "mean": 5.4, "tensor": [[5.92, 0.17, -0.28], [0.33, 4.89, -0.29], [0.13, -0.14, 5.4]]}, {"site": "O1", "mean": -2.47, "tensor": [[-2.57, 0.01, 0.08], [0.01, -2.57, -0.02], [-0.01, -0.06, -2.27]]}, {"site": "O2", "mean": -2.05, "tensor": [[-2.64, 1.21, 0.38], [1.11, -2.31, 0], [0.32, -0.11, -1.19]]}, {"site": "O3", "mean": -2.56, "tensor": [[-2.84, 0.01, 0.21], [-0.02, -2.42, 0.19], [0.33, 0.09, -2.44]]}, {"site": "O4", "mean": -2.16, "tensor": [[-1.35, -0.21, -0.38], [-0.04, -1.73, -0.82], [-0.51, -0.83, -3.4]]}, {"site": "O5", "mean": -2.17, "tensor": [[-1.68, 0.36, -0.82], [0.23, -1.77, 0.84], [-0.76, 0.71, -3.07]]}, {"site": "O6", "mean": -2.17, "tensor": [[-3.19, -0.94, 0.54], [-1.18, -1.95, 0.13], [0.59, 0.24, -1.37]]}]}, "ground_state": {"method": "r²SCAN", "program": "dft", "energy_above_hull_meV_per_atom": 0, "magnetic_order": "none"}, "notes_on_the_results": {"notes": ["The remaining notes are on the crystal's structure and ground state.", "Learned potentials relaxed some other structures of this formula and put them higher, and DFT didn't calculate them, so one may still be lower."]}, "run_times": {"this_property": ["HSE06 single point (36 atoms, 12 k-points): 47 s on 16 vCPUs (Intel Xeon).", "HSE06 DFPT permittivity and Born charges with their ground state (36 atoms, 12 k-points, further k-points of its own for the field's response): 4.5 min on 32 vCPUs (Intel Xeon).", "Together these used 2.6 vCPU-hours."]}}